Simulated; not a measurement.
{"formula": "Sn2O(CN2)", "space_group": "Pccn", "property": "lattice thermal conductivity", "of": {"temperature_K": 600}, "method": {"name": "the phonons' Boltzmann equation with three-phonon, four-phonon and isotope scattering, and wave-like tunnelling between branches, on forces from r²SCAN", "program": "The DFT code, phono3py 4.13 and FourPhonon 1.3, with our own scripts for the force constants", "known_error": "In our tests near 300 K, some in PBEsol, crystals that were too anharmonic for this method or had imaginary modes came out at 0.3 to 4 times the measured value."}, "notes": ["The crystal is taken as perfectly ordered, and any mixing of its elements on one kind of site, as in a solid solution, would usually lower the conductivity, and greatly if their masses differ widely.", "Wavevectors q are in the reciprocal axes of the conventional cell.", "The values leave out spin–orbit coupling.", "The remaining notes are on the crystal's structure and ground state.", "The gap in r²SCAN is typically 20 to 30% too narrow, by our tests."], "caution": "Some of these results are doubtful; see the notes after them.", "structure": {"cell": {"a": 5.46, "b": 13.506, "c": 5.561}, "sites": [["Sn", "8e", 0.0476, 0.1505, 0.4651], ["C", "4a", 0, 0, 0], ["O", "4c", 0.25, 0.25, 0.2504], ["N", "8e", 0.1231, 0.0665, 0.0874]], "relaxed_in": "r²SCAN", "starting_structure": "a calculated one from the Materials Cloud three-dimensional crystals database, as copied in the data set Massive Atomic Diversity"}, "values": {"conductivity_W_per_m_K": null}, "ground_state": {"method": "r²SCAN", "program": "dft", "energy_above_hull_meV_per_atom": 78, "magnetic_order": "none"}, "notes_on_the_results": {"notes": ["The conductivity isn't settled, since at 600 K the calculated widths of its phonons are on average 24.6% of their frequencies, counting none as over 100%, and we trust this perturbation theory only up to 8%. Without four-phonon scattering, whose calculated rates are unsure once they are so high, the mean width would be 9.4%. The fitted force constants give no imaginary phonon.", "The solution itself came to 0.90 W/(m K), as a mean over directions. That and the figures below may be far off, and count as no values. In our tests, crystals that were too anharmonic mostly came out at 0.4 to 0.9 times their measured conductivities, but CuI at 4 times. The force constants were fitted to the forces in 58 randomly displaced supercells, with Born charges found by perturbation theory with r²SCAN.", "By direction, the solution came to 0.63 W/(m K) along a, 1.01 along b and 1.06 along c.", "The heat capacity is 2.14 MJ/(m³ K). In displacements as large as classical thermal motion's, the cubic forces are 21% of the harmonic ones. The strongest bonds set that figure, which says little of a loosely held atom. Over all the modes, most of which carry little heat, the phonons' widths are on average 24.6% of their frequencies, and would be 9.4% without four-phonon scattering. Four-phonon collisions make 42% of the scattering of those that carry the heat.", "Half of the heat is carried by phonons below 29 cm⁻¹, and nine tenths below 385, in a spectrum that reaches 2153 and whose widest gap runs from 1345 to 2019. Half is carried by free paths of over 6.7 nm, in modes that hold 0.69% of the heat capacity. Half is carried by phonons that are faster than 1.8 km/s, and half by those that live longer than 3.6 ps. These medians follow whichever modes still carry the heat, so more scattering can raise them.", "By frequency, in steps of 50 cm⁻¹ from zero, the shares of the heat are 70, 10, 3, 1, 2, 1, 2, 2 and 4%, with 5% above 450. By branch, counted from the lowest at each wavevector, the first 6 carry 31, 20, 14, 4, 3 and 1%, and the other 66 together 27%.", "These are the 8 modes with the largest shares of the heat on this mesh of 243 wavevectors, each with its number of equivalent wavevectors, its frequency, speed and lifetime, and their joint share: branch 1 at q = (1/9, 0, 1/9), ×4, 18 cm⁻¹, 1.9 km/s, 16 ps, 3.8%; branch 3 at q = (1/9, 0, 1/9), ×4, 29 cm⁻¹, 3.5 km/s, 4.4 ps, 3.7%; branch 3 at q = (1/9, 0, 0), ×2, 16 cm⁻¹, 2.3 km/s, 18 ps, 3.6%; branch 1 at q = (1/9, 1/3, 1/9), ×8, 21 cm⁻¹, 1.8 km/s, 7.2 ps, 3.1%; branch 3 at q = (0, 0, 1/9), ×2, 27 cm⁻¹, 4.0 km/s, 4.9 ps, 2.8%; branch 1 at q = (1/9, 0, 0), ×2, 9 cm⁻¹, 1.3 km/s, 44 ps, 2.8%; branch 1 at q = (0, 1/3, 1/9), ×4, 21 cm⁻¹, 2.1 km/s, 8.3 ps, 2.7%; branch 2 at q = (0, 1/3, 1/9), ×4, 26 cm⁻¹, 2.3 km/s, 6.0 ps, 2.5%. The modes nearest Γ also stand for the longer waves that the mesh misses, so their shares, and those of the lowest frequencies, depend on the mesh. The four-phonon rates are sampled at random, so the lifetime and share of a mode that is scattered mostly that way can be far off.", "It would be 38% higher without four-phonon scattering, the same with one isotope of each element, and the same by relaxation times, which treat every collision as resisting the flow. Tunnelling between modes gives 59% of it, or 0.54 W/(m K), which is left out of the shares of the heat above. Our own correction for the longest sound waves, which phono3py's mesh samples poorly, gives 6% of the conductivity. In grains of 100 nm, whose walls scatter every phonon, it is 0.86 W/(m K), or 96% as much. Of the heat in those grains, tunnelling aside, half is carried below 33 cm⁻¹ and nine tenths below 400, and the lowest three branches carry 61%. With the bulk crystal's tunnelling, the conductivity within such a grain is 0.58 W/(m K) along a, 0.98 along b and 1.02 along c. Tunnelling isn't calculated again for the mean values without four-phonon scattering, with one isotope of each element and in grains, but is held at 0.54 W/(m K).", "By the fitted force constants, the lowest optical mode at Γ is 40 cm⁻¹, with 76% of its kinetic energy on Sn and 17% on N; and the lowest mode of the waves that double the cell, at q = (0, 1/2, 0), is 26 cm⁻¹, moving the atoms mostly along c, with 86% of its kinetic energy on Sn. Under 40 cm⁻¹ the fit can be off by tens of cm⁻¹, and can hide a weak instability.", "At 600 K its phonons are strongly damped. Heat then also shifts their frequencies, which is left out, and can change the value by a third or more. The widths and the four-phonon share may be too high, and the conductivity too low, since the crystal has stiff bonds, with phonons up to 2153 cm⁻¹, and where such bonds swing, as in a molecular ion, this method can overstate four-phonon scattering.", "A separate calculation of its harmonic spectrum, by frozen waves, found no imaginary mode at its own wavevectors."]}, "run_times": {"this_property": ["Drawing of randomly displaced supercells: 2 s on 4 vCPUs (AMD EPYC).", "r²SCAN single point, 62 runs: from 13 s (96 atoms, 3 k-points) to 87 s (120 atoms, 16 k-points) on 16 vCPUs (AMD EPYC), summing to 34 min.", "r²SCAN DFPT permittivity and Born charges with their ground state (24 atoms, 40 k-points, further k-points of its own for the field's response): 41 s on 16 vCPUs (AMD EPYC).", "phono3py and FourPhonon, phonon Boltzmann transport with three-phonon scattering and randomly sampled four-phonon processes, after a fit of force constants to given forces (24 atoms, 243 three-phonon q-points): 5.9 min on 16 vCPUs (AMD EPYC).", "Together these used 11 vCPU-hours."]}}